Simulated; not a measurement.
{"formula": "InCr2F6", "space_group": "C2", "property": "band gap and magnetic moments under pressure", "method": {"name": "r²SCAN+U (U = 1 eV on Cr), from cells of slightly less and more volume with the shape and atoms relaxed, at 0 K", "program": "dft", "known_error": "In our tests of r²SCAN on nine mostly stiff crystals without moments, the gap's dE/d ln V was on average 1.0 eV from the measured one and its dE/dP 7 meV per GPa, though a soft crystal's error per GPa can be many times that, and those tests say nothing of a magnet's slopes."}, "notes": ["The remaining notes are on the crystal's structure and ground state.", "In our tests on five chlorides and bromides, the gap in r²SCAN with a U was up to 1.5 eV too narrow. We have tested no fluoride, whose gap may be several eV too narrow.", "r²SCAN+U can choose the wrong magnetic order, or give one to a crystal that really has none."], "caution": "Some of these results are doubtful; see the notes after them.", "structure": {"cell": {"a": 5.642, "b": 9.044, "c": 5.865, "beta": 91.29}, "sites": [["In", "2a", 0, 0, 0], ["Cr", "2b", 0, 0.3257, 0.5], ["Cr", "2b", 0, 0.662, 0.5], ["F", "4c", 0.1227, 0.49, 0.6835], ["F", "4c", 0.1374, 0.1841, 0.6997], ["F", "4c", 0.2029, 0.815, 0.6568]], "relaxed_in": "r²SCAN+U (U = 1 eV on Cr)", "starting_structure": "a calculated one from the Alexandria database"}, "values": {"gap_slope_with_pressure_meV_per_GPa": -33.2, "gap_slope_with_log_volume_eV": 0.99, "least_direct_gap_slope_with_log_volume_eV": 0.99, "log_moment_slope_with_log_volume": 0.01, "hydrostatic_bulk_modulus_GPa": 29.6}, "ground_state": {"method": "r²SCAN+U", "program": "dft", "energy_above_hull_meV_per_atom": 87, "band_gap_eV": 1.64, "magnetic_order": "antiferromagnetic", "kind_of_order_is_decided_in_this_method": false}, "notes_on_the_results": {"notes": ["With 2% less and more volume (steps of 0.02 in ln V), and the shape and atoms relaxed, in the same magnetic order, the pressure changes by +0.63 and −0.55 GPa, which is a bulk modulus of 29.6 GPa. Each 1% of volume changes a by 0.11%, b by 0.16% and c by 0.72%, and the angles too.", "The r²SCAN+U gap changes by −19 meV when squeezed and by +21 meV when stretched, so dE/d ln V is 0.99 eV and dE/dP is −33.2 meV per GPa.", "The gap stays direct, so the least direct gap has nearly the same slope.", "The integral of the spin density's size, which is 0.79 μB per atom, changes by −0.02% when squeezed and by +0.02% when stretched, so d ln m/d ln V is 0.01.", "A slope of under 1 eV in the volume is within the method's error, so even its sign is unsure.", "The remaining notes are on the crystal's structure and ground state.", "The magnetic order is undecided, since the lowest states are too close to rank with confidence.", "The gap depends on the order: in r²SCAN+U and on the same k-points, another state, with a net moment of 7.0 μB per formula unit, has a gap that is 0.12 eV narrower."]}, "run_times": {"this_property": ["r²SCAN+U relaxation in a fixed cell, 7 runs (18 atoms, 147 k-points, spin-polarised): from 30 s (1 step) to 2.0 min (6 steps) on 16 vCPUs (Intel Xeon), summing to 9.4 min.", "r²SCAN+U single point with band energies, 3 runs (18 atoms, 147 k-points, bands at 53 k-points, spin-polarised): 35 to 68 s each on 16 vCPUs (Intel Xeon), summing to 2.5 min.", "Together these used 3.2 vCPU-hours."]}}